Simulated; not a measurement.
{"formula": "Hf4C3N", "space_group": "Pm-3m", "property": "electric field gradients and quadrupole couplings", "method": {"name": "r²SCAN", "program": "dft", "known_error": "In our tests on 74 crystals, 83 quadrupole couplings of various elements lay typically 10% from the measured ones, and within 25% four times in five, though small ones can be far off."}, "notes": ["The gradients are for atoms at rest. Vzz is the tensor's principal value of largest size. A coupling is the size of eQVzz/h, for the isotope's tabulated quadrupole moment Q (Stone, IAEA, INDC(NDS)-0833, 2021). A site's number counts its element's sites in the structure's order.", "Spin–orbit coupling is left out, which can move the gradients at and beside Hf. In our tests it moved some heavy elements' by next to nothing, and Bi's in Bi₂Se₃ by over half."], "caution": "Some of these results are doubtful; see the notes after them.", "structure": {"cell": {"a": 4.612}, "sites": [["Hf", "1a", 0, 0, 0], ["Hf", "3c", 0, 0.5, 0.5], ["C", "3d", 0.5, 0, 0], ["N", "1b", 0.5, 0.5, 0.5]], "relaxed_in": "r²SCAN", "starting_structure": "a calculated one from the Alexandria database"}, "values": {"sites": {"Hf1": {"Vzz_1e21_V_per_m2": 0.0}, "Hf2": {"Vzz_1e21_V_per_m2": 21.5, "asymmetry": 0.0, "Vzz_axis": "along ⟨100⟩ (towards a neighbouring N)", "isotope": "177Hf", "quadrupole_coupling_size_MHz": 1751, "highest_NQR_line_MHz": 375}, "C": {"Vzz_1e21_V_per_m2": -0.24, "asymmetry": 0.0}, "N": {"Vzz_1e21_V_per_m2": 0.0}}}, "ground_state": {"method": "r²SCAN", "program": "dft", "energy_above_hull_meV_per_atom": 2, "magnetic_order": "none"}, "notes_on_the_results": {"notes": ["At C, a coarser mesh of k-points may change the gradient by up to a quarter, or by 0.04 × 10²¹ V/m² where it is small."]}, "run_times": {"this_property": ["r²SCAN single point with electric field gradients, 2 runs (8 atoms): 12 s (2,048 k-points) and 20 s (4,394 k-points) on 4 vCPUs (AMD EPYC)."]}}